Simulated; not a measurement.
{"formula": "CaZrV2O8", "space_group": "I-4m2", "property": "Pockels effect", "method": {"name": "r²SCAN perturbation theory for χ⁽²⁾, the Raman tensors, the Born charges and the vibrations at Γ, in a clamped cell at 0 K and at low optical frequency", "program": "The DFT code, with our own scripts for combining those by Veithen, Gonze and Ghosez's formula", "known_error": "In our tests on ten bulk crystals with gaps over 1.5 eV in r²SCAN, a main entry was typically 16% from the measured one and 0.6 to 1.3 times it, but three or four times off against films of AlN and GaN, and other entries were rougher."}, "notes": ["r is in Voigt's notation, with x, y and z along a, b and c. Symmetry gives the entries that aren't listed, and all change sign in the inverted crystal.", "Each largest value is over all polarisations of the light and directions of the field. The field's sense, which isn't given, is the one that makes r positive, and its parts' signs follow that.", "A field E changes the refractive index n by −n³rE/2.", "The remaining notes are on the crystal's structure and ground state.", "In our tests on thirteen oxides of pentavalent V, the gap in r²SCAN was from 13% narrower than the measured one to 30% wider, and more often wider."], "structure": {"cell": {"a": 7.011, "c": 6.143}, "sites": [["Ca", "2a", 0, 0, 0], ["Zr", "2c", 0, 0.5, 0.25], ["V", "2b", 0, 0, 0.5], ["V", "2d", 0, 0.5, 0.75], ["O", "8i", 0.1964, 0, 0.6649], ["O", "8i", 0.3219, 0, 0.0612]], "relaxed_in": "r²SCAN", "starting_structure": "a calculated one from the Materials Project"}, "values": {"largest_r_pm_per_V": 4.94, "largest_n3r_pm_per_V": 43.3, "largest_n3r_over_the_permittivity_along_the_field_pm_per_V": 3.02, "of_the_largest_r": {"light_polarised": "at θ = 72° from z and φ = 0° from x", "field": "at θ = 26° from z and φ = 0° from x", "electrons_part_pm_per_V": 0.87, "ions_part_pm_per_V": 4.07, "clamped_permittivity_along_the_field": 19.5, "vibrations_that_give_most": [{"frequency_cm-1": 179, "part_pm_per_V": 2.2, "kinetic_energy": "53% on Zr, 25% on Ca and 12% on V"}, {"frequency_cm-1": 775, "part_pm_per_V": 1.17, "kinetic_energy": "61% on O and 38% on V"}, {"frequency_cm-1": 198, "part_pm_per_V": 0.57, "kinetic_energy": "44% on O, 30% on Zr and 21% on V"}]}, "of_the_largest_n3r": {"light_polarised": "at θ = 55° from z and φ = 0° from x", "field": "at θ = 46° from z and φ = 0° from x", "refractive_index": 2.084, "r_pm_per_V": 4.78, "electrons_part_pm_per_V": 0.87, "ions_part_pm_per_V": 3.91, "vibrations_that_give_most": [{"frequency_cm-1": 198, "part_pm_per_V": 1.46, "kinetic_energy": "44% on O, 30% on Zr and 21% on V"}, {"frequency_cm-1": 179, "part_pm_per_V": 1.26, "kinetic_energy": "53% on Zr, 25% on Ca and 12% on V"}]}, "of_the_largest_n3r_over_the_permittivity": {"light_polarised": "at θ = 45° from z and φ = 0° from x", "field": "at θ = 75° from z and φ = 0° from x", "refractive_index": 2.122, "r_pm_per_V": 4.2, "electrons_part_pm_per_V": 0.78, "ions_part_pm_per_V": 3.42, "clamped_permittivity_along_the_field": 13.3, "vibrations_that_give_most": [{"frequency_cm-1": 198, "part_pm_per_V": 2.07, "kinetic_energy": "44% on O, 30% on Zr and 21% on V"}, {"frequency_cm-1": 770, "part_pm_per_V": 0.78, "kinetic_energy": "65% on O and 35% on V"}]}, "r_pm_per_V": {"r13": 4.91, "r51": 3.68}, "electrons_parts_pm_per_V": {"r13": 0.85, "r51": 0.69}, "ions_parts_pm_per_V": {"r13": 4.06, "r51": 2.99}, "refractive_indices_for_light_polarised": {"across c": 2.018, "along c": 2.242}}, "ground_state": {"method": "r²SCAN", "program": "dft", "energy_above_hull_meV_per_atom": 0, "magnetic_order": "none"}, "notes_on_the_results": {"notes": ["The electrons' response keeps r²SCAN's own gap, which is about 2.9 eV on its k-mesh, though a mesh can miss the band edges. The cell is clamped, as above its acoustic resonances, so the part that a piezoelectric strain adds is left out."]}, "run_times": {"this_property": ["r²SCAN DFPT Raman tensors and χ⁽²⁾ with their ground state (12 atoms, 4×4×4 k-mesh, further k-points of its own for the field's response): 19 s on 16 vCPUs (AMD EPYC).", "r²SCAN DFPT Γ-point phonons, permittivity and Born charges with their ground state (12 atoms, 5×5×5 k-mesh, further k-points of its own for the field's response): 1.8 min on 4 vCPUs (Intel Xeon Platinum 8488C).", "Together these used 12 vCPU-minutes."]}}